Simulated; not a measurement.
{"series": "Wet etching of Si(OH)₃–SiH₂BH₃⁻, with 3 further water molecules", "what_changes": "the etchant", "about": "These values are gathered from the members' own records, and the series may have further members that aren't given here. A pair of members is compared in the methods that have both. The methods disagree on it if two put it in opposite orders, each by more than any stated margin, and it's otherwise too close to tell if one is within that margin. Signs are counted likewise. A percentage is null where the mean size is within the margin. Agreement between methods doesn't show that they're right.", "quantities": [{"quantity": "the free-energy barrier at 25 °C, in kJ/mol, as the largest rise from the separate reactants, their complex or an intermediate", "methods_and_checks": ["Each cluster is a free molecule, whose name gives the bond that breaks after a dash, or as atoms 1 and 2 of its SMILES, and one step's rate isn't a film's etch rate. The functionals' values are def2-TZVPD single points by PySCF 2.15.1, in SMD water unless another continuum is named, on B3LYP-D4's structures, which a learned potential proposed, and with B3LYP-D4's vibrations. Any CCSD(T) is Psi4 1.11's DLPNO, with MP2's correction to the basis limit and ωB97M-V's solvation. The separate reactants are the cluster alone, and the etchant with its waters, each at 1 mol/L but for water, which is pure. Every method's barrier is along the path whose top is the lowest found by ωB97M-V, though it may start from a minimum beside that path, and every method's highest free energy is on that same path, which needn't be the lowest by the other methods. These calculations missed their check against measurements. ωB97M-V's barriers are 13 kJ/mol (17%) off on average for molecules in water, and order 49 of 53 clearly different pairs rightly, but its differences are about as far off as the measured ones are large. Against films' etch rates it's 27 kJ/mol (30%) off for Si, Ge and their compounds, and 44 (54%) too low for metals' oxides. It orders only 24 of 35 clear pairs of films rightly, and wrongly makes nitride faster than silica in dilute HF, and Ge slower than Si in H₂O₂.", {"for": ["OH⁻"], "about": "Water's own path also runs in such a bath, so a barrier above water's doesn't mean that this etchant slows the step."}, {"for": ["H₂O₂, as an oxidant", "HO₂⁻, as an oxidant", "peracetic acid, as an oxidant"], "about": "In our oxidations by peroxides, ωB97M-V is on average 14 kJ/mol (about 12% of the barrier) above CCSD(T) at 100 highest saddles whose O–O is over 1.7 Å, by up to 49, but on average level with it at 292 shorter ones. So a barrier with a long O–O is probably too high, and its choice between two mechanisms with unlike O–O lengths is unreliable."}, {"for": ["H₂O₂, as an oxidant", "HO₂⁻, as an oxidant", "peracetic acid, as an oxidant"], "about": "The products' complex is the lowest oxidised form that was found, which may lie further steps beyond the last saddle."}], "members": [{"member": "water", "note": "Associative.", "ωB97M-V": 159.7, "PBE0-D3(BJ)": 150.2, "r²SCAN-D4": 146.1, "LC-ωPBE-D3(BJ)": 172.3, "CCSD(T)": 169.5, "ωB97M-V in C-PCM": 165.8}, {"member": "OH⁻", "note": "Associative. Its record lists a doubt.", "ωB97M-V": 80.4, "PBE0-D3(BJ)": 84.5, "r²SCAN-D4": 86.2, "LC-ωPBE-D3(BJ)": 97.7, "CCSD(T)": 83.9, "ωB97M-V in C-PCM": 74.3}, {"member": "HF", "note": "Associative.", "ωB97M-V": 171.9, "PBE0-D3(BJ)": 167.0, "r²SCAN-D4": 159.3, "LC-ωPBE-D3(BJ)": 189.6, "CCSD(T)": 180.0, "ωB97M-V in C-PCM": 178.7}, {"member": "F⁻", "note": "Associative. Its record lists a doubt.", "ωB97M-V": 114.2, "PBE0-D3(BJ)": 112.9, "r²SCAN-D4": 105.6, "LC-ωPBE-D3(BJ)": 135.7, "CCSD(T)": 117.1, "ωB97M-V in C-PCM": 107.3}, {"member": "HF₂⁻", "note": "Associative. Its record lists a doubt.", "ωB97M-V": 134.5, "PBE0-D3(BJ)": 129.4, "r²SCAN-D4": 120.6, "LC-ωPBE-D3(BJ)": 157.4, "ωB97M-V in C-PCM": 126.1}, {"member": "H₂O₂, as an oxidant", "note": "Oxidation in one step. Its record lists a doubt.", "ωB97M-V": 124.4, "PBE0-D3(BJ)": 107.7, "r²SCAN-D4": 71.1, "LC-ωPBE-D3(BJ)": 142.0, "ωB97M-V in C-PCM": 130.2}, {"member": "HO₂⁻, as an oxidant", "note": "Oxidation in several steps. Its record lists a doubt.", "ωB97M-V": 65.8, "PBE0-D3(BJ)": 73.4, "r²SCAN-D4": 62.2, "LC-ωPBE-D3(BJ)": 92.3, "ωB97M-V in C-PCM": 65.1}, {"member": "peracetic acid, as an oxidant", "note": "Oxidation in several steps.", "ωB97M-V": 89.6, "PBE0-D3(BJ)": 86.4, "LC-ωPBE-D3(BJ)": 98.8, "ωB97M-V in C-PCM": 101.5}]}, {"quantity": "the path's highest free energy above the separate reactants at 25 °C, in kJ/mol", "methods_and_checks": ["Each cluster is a free molecule, whose name gives the bond that breaks after a dash, or as atoms 1 and 2 of its SMILES, and one step's rate isn't a film's etch rate. The functionals' values are def2-TZVPD single points by PySCF 2.15.1, in SMD water unless another continuum is named, on B3LYP-D4's structures, which a learned potential proposed, and with B3LYP-D4's vibrations. Any CCSD(T) is Psi4 1.11's DLPNO, with MP2's correction to the basis limit and ωB97M-V's solvation. The separate reactants are the cluster alone, and the etchant with its waters, each at 1 mol/L but for water, which is pure. Every method's barrier is along the path whose top is the lowest found by ωB97M-V, though it may start from a minimum beside that path, and every method's highest free energy is on that same path, which needn't be the lowest by the other methods. These calculations missed their check against measurements. ωB97M-V's barriers are 13 kJ/mol (17%) off on average for molecules in water, and order 49 of 53 clearly different pairs rightly, but its differences are about as far off as the measured ones are large. Against films' etch rates it's 27 kJ/mol (30%) off for Si, Ge and their compounds, and 44 (54%) too low for metals' oxides. It orders only 24 of 35 clear pairs of films rightly, and wrongly makes nitride faster than silica in dilute HF, and Ge slower than Si in H₂O₂.", {"for": ["OH⁻"], "about": "Water's own path also runs in such a bath, so a barrier above water's doesn't mean that this etchant slows the step."}, {"for": ["H₂O₂, as an oxidant", "HO₂⁻, as an oxidant", "peracetic acid, as an oxidant"], "about": "In our oxidations by peroxides, ωB97M-V is on average 14 kJ/mol (about 12% of the barrier) above CCSD(T) at 100 highest saddles whose O–O is over 1.7 Å, by up to 49, but on average level with it at 292 shorter ones. So a barrier with a long O–O is probably too high, and its choice between two mechanisms with unlike O–O lengths is unreliable."}, {"for": ["H₂O₂, as an oxidant", "HO₂⁻, as an oxidant", "peracetic acid, as an oxidant"], "about": "The products' complex is the lowest oxidised form that was found, which may lie further steps beyond the last saddle."}], "members": [{"member": "water", "ωB97M-V": 159.7, "PBE0-D3(BJ)": 150.2, "r²SCAN-D4": 146.1, "LC-ωPBE-D3(BJ)": 172.3, "CCSD(T)": 169.5, "ωB97M-V in C-PCM": 165.8}, {"member": "OH⁻", "ωB97M-V": 77.9, "PBE0-D3(BJ)": 80.2, "r²SCAN-D4": 77.9, "LC-ωPBE-D3(BJ)": 97.7, "CCSD(T)": 80.1, "ωB97M-V in C-PCM": 71.3}, {"member": "HF", "ωB97M-V": 171.9, "PBE0-D3(BJ)": 167.0, "r²SCAN-D4": 159.3, "LC-ωPBE-D3(BJ)": 189.6, "CCSD(T)": 180.0, "ωB97M-V in C-PCM": 178.7}, {"member": "F⁻", "ωB97M-V": 114.2, "PBE0-D3(BJ)": 112.9, "r²SCAN-D4": 105.6, "LC-ωPBE-D3(BJ)": 135.7, "CCSD(T)": 117.1, "ωB97M-V in C-PCM": 107.3}, {"member": "HF₂⁻", "ωB97M-V": 134.5, "PBE0-D3(BJ)": 129.4, "r²SCAN-D4": 120.6, "LC-ωPBE-D3(BJ)": 157.4, "ωB97M-V in C-PCM": 126.1}, {"member": "H₂O₂, as an oxidant", "ωB97M-V": 124.4, "PBE0-D3(BJ)": 107.7, "r²SCAN-D4": 71.1, "LC-ωPBE-D3(BJ)": 142.0, "ωB97M-V in C-PCM": 130.2}, {"member": "HO₂⁻, as an oxidant", "ωB97M-V": 65.8, "PBE0-D3(BJ)": 73.4, "r²SCAN-D4": 62.2, "LC-ωPBE-D3(BJ)": 92.3, "ωB97M-V in C-PCM": 65.1}, {"member": "peracetic acid, as an oxidant", "ωB97M-V": 89.6, "PBE0-D3(BJ)": 86.4, "LC-ωPBE-D3(BJ)": 98.8, "ωB97M-V in C-PCM": 101.5}]}, {"quantity": "the free energy of the whole reaction with the neutral reagent, between separate molecules with no explicit water at 25 °C, in kJ/mol", "methods_and_checks": ["Each cluster is a free molecule, whose name gives the bond that breaks after a dash, or as atoms 1 and 2 of its SMILES, and one step's rate isn't a film's etch rate. The functionals' values are def2-TZVPD single points by PySCF 2.15.1, in SMD water unless another continuum is named, on B3LYP-D4's structures, which a learned potential proposed, and with B3LYP-D4's vibrations. Any CCSD(T) is Psi4 1.11's DLPNO, with MP2's correction to the basis limit and ωB97M-V's solvation. The separate reactants are the cluster alone, and the etchant with its waters, each at 1 mol/L but for water, which is pure.", "Against eight measured equilibria, ωB97M-V's net reactions are 28 kJ/mol (109%) too favourable for the four in which HF replaces a borate's OH, and 6 (47%) off on average for the rest.", {"for": ["HF"], "about": "Against the NBS tables (Wagman et al., J. Phys. Chem. Ref. Data 11, Suppl. 2, 1982), ωB97M-V in SMD hydrates a lone HF 14 kJ/mol (43%) too weakly, and a water 4 kJ/mol (16%) too strongly, which by itself makes the side with HF too high."}], "members": [{"member": "water", "ωB97M-V": -125.7, "PBE0-D3(BJ)": -107.0, "r²SCAN-D4": -121.3, "LC-ωPBE-D3(BJ)": -113.5, "CCSD(T)": -121.9, "ωB97M-V in C-PCM": -131.2}, {"member": "HF", "ωB97M-V": -159.8, "PBE0-D3(BJ)": -139.9, "r²SCAN-D4": -157.5, "LC-ωPBE-D3(BJ)": -146.6, "CCSD(T)": -157.0, "ωB97M-V in C-PCM": -163.0}, {"member": "H₂O₂, as an oxidant", "ωB97M-V": -546.3, "PBE0-D3(BJ)": -521.7, "r²SCAN-D4": -536.4, "LC-ωPBE-D3(BJ)": -536.5, "CCSD(T)": -555.6, "ωB97M-V in C-PCM": -550.5}, {"member": "peracetic acid, as an oxidant", "ωB97M-V": -549.6, "PBE0-D3(BJ)": -522.7, "r²SCAN-D4": -530.3, "LC-ωPBE-D3(BJ)": -540.9, "CCSD(T)": -556.3, "ωB97M-V in C-PCM": -551.9}], "agreement": {"margin": 4.0, "all methods": {"on_each_member's_sign": {"agree": 4, "disagree": 0}, "on_each_pair's_order": {"agree": 5, "disagree": 1}}, "PBE0-D3(BJ) against ωB97M-V": {"on_each_member's_sign": {"agree": 4, "disagree": 0}, "on_each_pair's_order": {"agree": 5, "disagree": 0, "too_close_to_tell": 1}, "mean_difference": 22.5, "mean_absolute_difference_as_percent_of_the_mean_size": 6.5, "mean_absolute_difference_in_changes_between_members_as_percent_of_their_mean_size": 1.8}, "r²SCAN-D4 against ωB97M-V": {"on_each_member's_sign": {"agree": 4, "disagree": 0}, "on_each_pair's_order": {"agree": 5, "disagree": 0, "too_close_to_tell": 1}, "mean_difference": 8.98, "mean_absolute_difference_as_percent_of_the_mean_size": 2.6, "mean_absolute_difference_in_changes_between_members_as_percent_of_their_mean_size": 3.4}, "LC-ωPBE-D3(BJ) against ωB97M-V": {"on_each_member's_sign": {"agree": 4, "disagree": 0}, "on_each_pair's_order": {"agree": 5, "disagree": 0, "too_close_to_tell": 1}, "mean_difference": 11.0, "mean_absolute_difference_as_percent_of_the_mean_size": 3.2, "mean_absolute_difference_in_changes_between_members_as_percent_of_their_mean_size": 1.0}, "CCSD(T) against ωB97M-V": {"on_each_member's_sign": {"agree": 4, "disagree": 0}, "on_each_pair's_order": {"agree": 5, "disagree": 0, "too_close_to_tell": 1}, "mean_difference": -2.35, "mean_absolute_difference_as_percent_of_the_mean_size": 1.6, "mean_absolute_difference_in_changes_between_members_as_percent_of_their_mean_size": 2.9}, "ωB97M-V in C-PCM against ωB97M-V": {"on_each_member's_sign": {"agree": 4, "disagree": 0}, "on_each_pair's_order": {"agree": 5, "disagree": 0, "too_close_to_tell": 1}, "mean_difference": -3.8, "mean_absolute_difference_as_percent_of_the_mean_size": 1.1, "mean_absolute_difference_in_changes_between_members_as_percent_of_their_mean_size": 0.6}}}]}